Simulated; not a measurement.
{"series": "The step along [1-10] between (110) terraces, on the (1 1 -1) faces of C11b crystals", "what_changes": "the crystal", "about": "These values are gathered from the members' own records, and the series may have further members that aren't given here. A pair of members is compared in the methods that have both. The methods disagree on it if two put it in opposite orders, each by more than any stated margin, and it's otherwise too close to tell if one is within that margin. Signs are counted likewise. A percentage is null where the mean size is within the margin. Agreement between methods doesn't show that they're right.", "quantities": [{"quantity": "the step's energy, in meV/Å, with its lowest ending and the chemical potentials midway", "methods_and_checks": ["Single points in VASP on PBEsol's structures, each stretched to the method's own bulk lattice, at 0 K and with no reconstruction. The slabs are about 18 Å thick, with 0.3 eV of smearing. The method missed our check against 13 measured step energies: r²SCAN+rVV10 was within 20% on Cu, Ag, Pt and Pb, but far off on TiN(111) and Nb(110). Its dipoles were 28% and 76% under two measured ones."], "members": [{"member": "MoSi₂", "note": "Of the first ending: A numerical check moves PBEsol's 128 meV by 16 meV, so the values may be off by about as much.", "r²SCAN+rVV10": 52.9, "PBEsol": 28.5, "RPBE": 32.0, "LDA": 27.4}, {"member": "WSi₂", "note": "Of the first ending: A numerical check moves PBEsol's -129 meV by 30 meV, so the values may be off by about as much. The energy is negative in r²SCAN+rVV10, PBEsol, RPBE and LDA, by which the unreconstructed terrace may be unstable against forming steps.", "r²SCAN+rVV10": -6.1, "PBEsol": -28.5, "RPBE": -26.0, "LDA": -26.5}], "agreement": {"margin": 3.0, "all methods": {"on_each_member's_sign": {"agree": 2, "disagree": 0}, "on_each_pair's_order": {"agree": 1, "disagree": 0}}, "PBEsol against r²SCAN+rVV10": {"on_each_member's_sign": {"agree": 2, "disagree": 0}, "on_each_pair's_order": {"agree": 1, "disagree": 0}, "mean_difference": -23.4, "mean_absolute_difference_as_percent_of_the_mean_size": 79.3, "mean_absolute_difference_in_changes_between_members_as_percent_of_their_mean_size": 3.4}, "RPBE against r²SCAN+rVV10": {"on_each_member's_sign": {"agree": 2, "disagree": 0}, "on_each_pair's_order": {"agree": 1, "disagree": 0}, "mean_difference": -20.4, "mean_absolute_difference_as_percent_of_the_mean_size": 69.2, "mean_absolute_difference_in_changes_between_members_as_percent_of_their_mean_size": 1.7}, "LDA against r²SCAN+rVV10": {"on_each_member's_sign": {"agree": 2, "disagree": 0}, "on_each_pair's_order": {"agree": 1, "disagree": 0}, "mean_difference": -22.9, "mean_absolute_difference_as_percent_of_the_mean_size": 77.8, "mean_absolute_difference_in_changes_between_members_as_percent_of_their_mean_size": 8.6}}}, {"quantity": "the step's dipole, in debye for each period, with its lowest ending and the chemical potentials midway", "methods_and_checks": ["Single points in VASP on PBEsol's structures, each stretched to the method's own bulk lattice, at 0 K and with no reconstruction. The slabs are about 18 Å thick, with 0.3 eV of smearing. The method missed our check against 13 measured step energies: r²SCAN+rVV10 was within 20% on Cu, Ag, Pt and Pb, but far off on TiN(111) and Nb(110). Its dipoles were 28% and 76% under two measured ones."], "members": [{"member": "MoSi₂", "note": "Of the first ending: A numerical check moves PBEsol's 128 meV by 16 meV, so the values may be off by about as much.", "r²SCAN+rVV10": -0.211, "PBEsol": -0.143, "RPBE": -0.217, "LDA": -0.111}, {"member": "WSi₂", "note": "Of the first ending: A numerical check moves PBEsol's -129 meV by 30 meV, so the values may be off by about as much. The energy is negative in r²SCAN+rVV10, PBEsol, RPBE and LDA, by which the unreconstructed terrace may be unstable against forming steps.", "r²SCAN+rVV10": -0.112, "PBEsol": -0.043, "RPBE": -0.108, "LDA": -0.018}], "agreement": {"margin": 0.02, "all methods": {"on_each_member's_sign": {"agree": 1, "disagree": 0, "too_close_to_tell": 1}, "on_each_pair's_order": {"agree": 1, "disagree": 0}}, "PBEsol against r²SCAN+rVV10": {"on_each_member's_sign": {"agree": 2, "disagree": 0}, "on_each_pair's_order": {"agree": 1, "disagree": 0}, "mean_difference": 0.0685, "mean_absolute_difference_as_percent_of_the_mean_size": 42.4, "mean_absolute_difference_in_changes_between_members_as_percent_of_their_mean_size": 1.0}, "RPBE against r²SCAN+rVV10": {"on_each_member's_sign": {"agree": 2, "disagree": 0}, "on_each_pair's_order": {"agree": 1, "disagree": 0}, "mean_difference": -0.001, "mean_absolute_difference_as_percent_of_the_mean_size": 3.1, "mean_absolute_difference_in_changes_between_members_as_percent_of_their_mean_size": 10.1}, "LDA against r²SCAN+rVV10": {"on_each_member's_sign": {"agree": 1, "disagree": 0, "too_close_to_tell": 1}, "on_each_pair's_order": {"agree": 1, "disagree": 0}, "mean_difference": 0.097, "mean_absolute_difference_as_percent_of_the_mean_size": 60.1, "mean_absolute_difference_in_changes_between_members_as_percent_of_their_mean_size": 6.1}}}]}